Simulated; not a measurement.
{"formula": "Sr4GeP4", "space_group": "P4_2/nmc", "property": "dielectric response", "method": {"name": "r²SCAN perturbation theory for the field, and r²SCAN+rVV10 finite displacements for the vibrations, at 0 K", "program": "dft", "known_error": "In our tests against measurements, in r²SCAN, electronic permittivities of main-group and closed-shell compounds were typically 4% too high (65 crystals), and static ones under 20 were 4% off (85, mostly measured at room temperature)."}, "notes": ["In our tests on crystals that have gaps under 1.5 eV and no Pb or Bi, the electronic permittivity was up to 40% off.", "The indices and the reflectance, at normal incidence, hold well below the gap and above the vibrations, and the polarisability is by Clausius and Mossotti's relation. A single permittivity is a mean over directions, and the single index and the reflectance follow from the mean electronic permittivity. The principal indices are listed lowest first, and the birefringence is their spread.", "Tensors have x along a and y in the plane of a and b, and a Born tensor is that of the atom at its site's listed position, with a row for each direction of the field.", "The listed frequencies are harmonic, at Γ and transverse, with each degenerate set given once. Stability away from Γ wasn't calculated."], "caution": "Some of these results are doubtful; see the notes after them.", "values": {"static_permittivity": 15.7, "electronic_permittivity": 7.78, "ionic_permittivity": 7.97, "refractive_index": 2.79, "principal_refractive_indices": [2.757, 2.805, 2.805], "birefringence": 0.048, "reflectance_below_the_gap": 0.223, "electronic_polarisability_Å3_per_formula_unit": 40.3, "static_permittivity_tensor": [[15.3, 0, 0], [0, 15.3, 0], [0, 0, 16.7]], "electronic_permittivity_tensor": [[7.87, 0, 0], [0, 7.87, 0], [0, 0, 7.6]], "born_charges_e": [{"site": "Sr", "mean": 2.4, "tensor": [[2.47, 0, 0], [0, 2.29, 0], [0, 0.69, 2.44]]}, {"site": "Ge", "mean": 2.35, "tensor": [[2.39, 0, 0], [0, 2.39, 0], [0, 0, 2.28]]}, {"site": "P", "mean": -2.99, "tensor": [[-2.26, 0, 0], [0, -3.69, -0.48], [0, -0.41, -3.01]]}], "infrared_active_frequencies_cm-1": [85, 92, 117, 163, 168, 169, 207, 216, 312, 333], "permittivity_that_each_adds": [0.18, 0.6, 0.1, 1.43, 2.46, 0.28, 1.47, 0.28, 0.98, 0.19], "other_optical_frequencies_cm-1": [68, 83, 84, 87, 92, 99, 99, 102, 112, 125, 125, 143, 153, 155, 156, 167, 172, 190, 200, 204, 205, 215, 220, 231, 310, 313, 326, 334], "highest_polar_longitudinal_frequency_cm-1": 352}, "structure": {"origin_choice": 2, "cell": {"a": 8.714, "c": 6.407}, "sites": [["Sr", "8g", 0.25, 0.0186, 0.5679], ["Ge", "2a", 0.75, 0.25, 0.75], ["P", "8g", 0.25, 0.5235, 0.0468]], "relaxed_in": "r²SCAN+rVV10", "starting_structure": "a calculated one from the Alexandria database"}, "ground_state": {"method": "r²SCAN+rVV10", "program": "dft", "energy_above_hull_meV_per_atom": 31, "magnetic_order": "none"}, "notes_on_the_results": {"notes": ["The least direct gap is only 0.55 eV in r²SCAN+rVV10, whose gaps are usually too narrow, so the electronic permittivity and the figures that grow with it may be too large. In our tests r²SCAN's ε∞ was 7% above measurement in GaAs, but 29% in Cu₂O, whose band edge has d states.", "Of the 7.97 that the ions add to the mean permittivity, 2.46 comes from the vibration at 168 cm⁻¹ (kinetic energy 48% P and 48% Sr), 1.47 from that at 207 cm⁻¹ (80% P and 15% Ge) and 1.43 from that at 163 cm⁻¹ (36% P, 34% Sr and 30% Ge). The lowest vibration that adds 0.1 or more is at 85 cm⁻¹ (78% Sr and 22% P), and adds 0.18. The polar vibrations' mean frequency, weighted by what each adds and taken over inverse squares, is 162 cm⁻¹.", "The lowest optical vibration's kinetic energy is 88% Sr and 12% P, and the highest one's 99% P.", "The structure's symmetry forbids piezoelectricity.", "The remaining notes are on the crystal's structure and ground state.", "The crystal lies 31 meV per atom above another structure of this formula, one from the Materials Project in space group P-43n.", "At its size, the gap in r²SCAN+rVV10 is typically 20 to 40% too narrow, by our tests, and can be under half the real one."]}, "run_times": {"this_property": ["r²SCAN+rVV10 finite-difference Γ-point phonons with their ground state (18 atoms, 72 k-points): 94 s on 16 vCPUs (Intel Xeon).", "r²SCAN DFPT permittivity and Born charges with their ground state (18 atoms, 72 k-points, further k-points of its own for the field's response): 98 s on 16 vCPUs (Intel Xeon).", "Together these used 51 vCPU-minutes."]}}